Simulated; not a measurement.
{"formula": "Fe4Ni7Cu", "space_group": "P-1", "property": "plasma frequency and Fermi velocity", "method": {"name": "r²SCAN", "program": "The DFT code and BoltzTraP2 26.3.1", "known_error": "In our tests on 28 metals, its plasma frequencies missed the measured ones by 13% in the median and were mostly too high, most of all in the magnets Fe and FeSn, at 1.7 and 2.6 times the measured."}, "notes": ["The sums over the Fermi surface are at 300 K, without spin–orbit coupling. The plasma frequency is Drude's, unscreened. All electrons are taken to have one mean free path λ, which isn't calculated. Correlations that make electrons heavier are left out.", "These are the figures of the magnetic order that is given, and can change much with that order.", "The remaining notes are on the crystal's structure and ground state.", "r²SCAN puts the magnetic metals Cr, Fe and Co too low in energy beside many of their compounds, so one that has been made can seem unstable, most of all where that element is among its competing phases.", "r²SCAN can give a metal moments that are too large, or that the real one lacks, and can choose the wrong order."], "caution": "Some of these results are doubtful; see the notes after them.", "structure": {"cell": {"a": 4.368, "b": 4.98, "c": 6.569, "alpha": 78.55, "beta": 71.9, "gamma": 89.77}, "sites": [["Fe", "2i", 0.1791, 0.9243, 0.3287], ["Fe", "2i", 0.3237, 0.3383, 0.6669], ["Ni", "1a", 0, 0, 0], ["Ni", "2i", 0.1691, 0.4162, 0.3377], ["Ni", "2i", 0.3294, 0.8364, 0.6641], ["Ni", "2i", 0.4996, 0.2505, 0.9965], ["Cu", "1c", 0, 0.5, 0]], "relaxed_in": "r²SCAN", "starting_structure": "a calculated one from the Alexandria database"}, "values": {"plasma_frequency_eV": 5.9, "rms_fermi_velocity_1e5_m_per_s": 4.55, "resistivity_times_mean_free_path_1e-16_ohm_m2": 10.1, "lowest_plasma_frequency_eV": 5.79, "highest_plasma_frequency_eV": 5.97, "resistivity_times_mean_free_path_along_best_axis_1e-16_ohm_m2": 9.11, "resistivity_times_mean_free_path_along_worst_axis_1e-16_ohm_m2": 11.3, "spin_polarisation_of_current_percent": 85}, "ground_state": {"method": "r²SCAN", "program": "dft", "energy_above_hull_meV_per_atom": 78, "magnetic_order": "ferromagnetic"}, "notes_on_the_results": {"notes": ["The plasma frequency is 5.97 eV at 12° from the normal to the bc plane, 5.94 at 26° from the normal to the ac plane and 5.79 at 11° from [011], with a root mean square of 5.90.", "The resistivity times λ is 9.11 × 10⁻¹⁶ Ω m² at 19° from the normal to the bc plane, 10.1 at 22° from [11−1] and 11.3 at 10° from [011], with a harmonic mean of 10.1.", "The mean plasma frequency is 5.68 eV for the majority spin and 1.59 eV for the minority spin, which add in squares. In these sums the two spins have 0.14 and 0.57 states per eV and atom, with root-mean-square velocities of 9.88 and 1.37 × 10⁵ m/s. With one relaxation time, the current's spin polarisation is 85%, in favour of the majority spin.", "A check of the slopes at some points suggests that the interpolation makes the plasma frequency about 4% too low."]}, "run_times": {"this_property": ["r²SCAN single point with band energies, 80 runs (12 atoms, 700 k-points, spin-polarised): from 45 s (bands at 315 k-points) to 4.0 min (bands at 309 k-points) on 16 vCPUs, summing to 2.0 h.", "BoltzTraP2, band interpolation and Boltzmann transport, 3 runs (12 atoms): from 29 s (16 bands, 316 irreducible k-points) to 61 s (17 bands, 2,395 irreducible k-points) on 4 vCPUs (AMD EPYC), summing to 2.2 min.", "BoltzTraP2, band interpolation and Boltzmann transport, 2 runs (12 atoms, 17 bands): 2.3 min (6,482 irreducible k-points) and 8.3 min (13,548 irreducible k-points) on 32 vCPUs (AMD EPYC).", "Together these used 37 vCPU-hours."]}}